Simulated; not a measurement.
{"material": "Ti₂AlC on BAs(110)", "family": "semiconductors under one contact", "design": {"semiconductor": "BAs", "face": "(110)", "contact": "Ti2AlC"}, "name": "Ti₂AlC on BAs(110)", "semiconductor": "BAs", "semiconductor_face": "(110)", "contact": "Ti2AlC", "contact_structure": "MAX phase", "contact_space_group": "P6_3/mmc", "spin": "none, so any magnetic order is left out", "terminating_element": null, "segregated_element": null, "method": "Periodic cells of alternating semiconductor and contact, each with two interfaces and its own orientation of the contact, which takes the strain. The learned potential PET-MAD chose each cell's endings and arrangement. Our DFT code then relaxed all but the semiconductor's middle in r²SCAN (PAW, 480 eV). A barrier joins r²SCAN's Fermi level to the bulk's HSE06 band edges through the electrostatic potential in that middle, with spin–orbit coupling in the valence edge. It and the interface energy are means of the cell's two interfaces. The interface energy is against the bulk semiconductor and the strained contact, whose strain energy is the learned potential's, at the chemical potentials given, which are in the middle of any range that is left free, and against the pure element for any added atoms. That with no reservoir has each cell at the potentials that favour it least, of those that the two crystals allow. A relaxation has settled once its forces are under 0.12 eV/Å and the next step promises under 0.03 eV, or once they are under 0.35 eV/Å and two steps have gained under 0.03 eV.", "check_against_measurements": {"summary": "The calculated electron barriers were compared with 84 published values, for cleanly laid metals and a few silicides on 16 semiconductors, and their difference between two semiconductors under one contact was 0.42 eV off (root mean square), or 0.38 eV without two partly finished cases. Diamond, SiC, GaN and ZnO were then set aside, as their barriers had been 0.6 to 1.2 eV off in separate checks of changing the contact, and on the other eleven it was 0.30 eV off, against 0.58 eV for predicting none, with barriers that were 0.16 eV too low on average, and nearly 0.4 eV on ZnS, ZnTe and CdTe. The difference between two contacts on one III–V crystal was worse than predicting none, and so was that between two nitrides or other such compounds on Si or Ge. On Ge, counting a later comparison, six of the seven contacts that were calculated under 0.35 eV measure 0.49 to 0.60. The ordered alloys, InAs, GaSb, AlSb, AlP, BP, BAs, BeTe, CdSe, the polar faces of CdS, compound contacts on any of these but Si and Ge, hole barriers, interface energies and the effect of changing the face are unchecked.", "properties": {"electron barrier": {"bar": "missed, with an error in a change of 0.42 eV, against a bar of 0.40 and 1.50 for predicting no change, once two partly finished cases are counted", "least_change_taken_as_resolved": "0.45 eV"}}, "failed": {"a barrier's change between two contacts on one III–V crystal": "an error in a change of 0.22 eV, against a bar of 0.40 and 0.17 for predicting no change", "a barrier's change between two nitrides or other such compounds on Si or Ge": "an error in a change of 0.36 eV, against a bar of 0.40 and 0.26 for predicting no change"}}, "notes": ["arsenic's chemical potential is against its layers as r²SCAN relaxed them, which lie much further apart than in grey arsenic", "every interface is clean and at 0 K; the search lets the outer 3 to 4 Å of each crystal mix, which for a reactive metal can take up most or all of the contact, as that may be only 11 Å thick", "the search is short and can miss the lowest arrangement, and the barriers have no image lowering or band bending", "the k-mesh is shifted to leave out the zone's centre, so states at a band's very edge aren't sampled; a negative barrier means that the Fermi level lies in the band, and its size is rough", "VASP supplied the band edges' small steps from the k-mesh to the true extrema, and the spin–orbit shift"], "caution": "Some of these results are doubtful; see the notes after them.", "electron_barrier_eV": 1.26, "hole_barrier_eV": 0.5, "hse06_band_gap_eV": 1.76, "interface_energy_J_per_m2": -0.09, "interface_energy_with_no_reservoir_J_per_m2": 1.04, "values_are": "means over the cells", "cells_without_a_result": 0, "barrier_standard_error_eV": 0.32, "barrier_standard_error_is": "from the difference between a cell's two interfaces", "chemical_potentials_against_the_elements_eV": {"B": -0.1, "As": -0.1, "Ti": -0.55, "Al": -1.1, "C": -1.1}, "cells": [{"contact_face": "(0001)", "contact_strains_percent": [6.6, -6.0], "area_angstrom2": 64.8, "formula": "C32Al24As45B42Ti64", "electron_barrier_eV": 1.26, "hole_barrier_eV": 0.5, "interface_energy_J_per_m2": -0.09, "rough_electron_barriers_at_the_semiconductors_upper_and_lower_faces_from_the_field_in_its_middle_eV": [0.94, 1.57], "k_mesh": [6, 2, 1], "largest_force_eV_per_angstrom": 0.053, "relaxation_settled": true, "thickest_mixed_layer_angstrom": 0.0, "contact_atoms": 120, "contact_atoms_over_3.6_angstrom_from_the_semiconductors": 90, "structure_from_the_learned_potential": {"lattice_angstrom": [[3.384, 4.786, 0.0], [-10.154, 4.786, 0.0], [-3.511, 0.145, 43.876]], "species": ["Ti", "Ti", "Ti", "Ti", "Ti", "Ti", "Ti", "Ti", "C", "C", "C", "C", "C", "C", "C", "C", "Ti", "Ti", "Ti", "Ti", "Ti", "Ti", "Ti", "Ti", "B", "As", "B", "B", "As", "As", "As", "As", "As", "As", "As", "B", "B", "B", "B", "B", "As", "B", "As", "B", "As", "B", "As", "B", "As", "B", "As", "B", "As", "B", "As", "B", "As", "B", "As", "B", "As", "B", "As", "B", "As", "B", "As", "B", "As", "B", "As", "B", "As", "B", "As", "B", "As", "B", "As", "B", "As", "B", "As", "B", "As", "B", "As", "B", "As", "B", "As", "B", "As", "B", "As", "As", "B", "B", "B", "B", "As", "As", "As", "As", "As", "As", "B", "B", "B", "As", "As", "Ti", "Ti", "Ti", "Ti", "Ti", "Ti", "Ti", "Ti", "C", "C", "C", "C", "C", "C", "C", "C", "Ti", "Ti", "Ti", "Ti", "Ti", "Ti", "Ti", "Ti", "Al", "Al", "Al", "Al", "Al", "Al", "Al", "Al", "Ti", "Ti", "Ti", "Ti", "Ti", "Ti", "Ti", "Ti", "C", "C", "C", "C", "C", "C", "C", "C", "Ti", "Ti", "Ti", "Ti", "Ti", "Ti", "Ti", "Ti", "Al", "Al", "Al", "Al", "Al", "Al", "Al", "Al", "Ti", "Ti", "Ti", "Ti", "Ti", "Ti", "Ti", "Ti", "C", "C", "C", "C", "C", "C", "C", "C", "Ti", "Ti", "Ti", "Ti", "Ti", "Ti", "Ti", "Ti", "Al", "Al", "Al", "Al", "Al", "Al", "Al", "Al"], "cartesian_positions_angstrom": [[-9.762, 5.056, -12.77], [0.802, 5.684, -12.761], [-0.878, 3.3, -12.754], [-3.835, 3.918, -12.736], [-8.084, 7.453, -12.739], [-2.128, 6.328, -12.732], [-6.81, 4.48, -12.721], [-5.103, 6.898, -12.722], [-1.008, 1.491, -11.668], [-2.227, 4.543, -11.604], [-8.225, 5.657, -11.594], [-5.233, 5.103, -11.588], [-6.504, 8.052, -11.589], [0.687, 3.872, -11.588], [-3.948, 2.145, -11.565], [-3.538, 7.526, -11.545], [2.284, 4.491, -10.528], [-3.609, 5.718, -10.482], [-2.398, 2.808, -10.471], [-6.658, 6.251, -10.456], [0.494, 2.082, -10.447], [-0.613, 5.16, -10.419], [-5.38, 3.366, -10.355], [-4.989, 8.707, -10.344], [-10.018, 4.846, -8.558], [-1.576, 1.311, -8.561], [-6.762, 4.738, -8.517], [-3.487, 4.632, -8.512], [-1.898, 6.097, -8.515], [-5.113, 5.997, -8.385], [-8.353, 6.065, -8.36], [0.009, 3.631, -6.865], [-6.744, 8.449, -6.798], [-3.392, 3.54, -6.802], [-6.772, 3.617, -6.778], [-1.736, 7.165, -6.754], [-1.66, 2.378, -6.753], [-5.08, 7.22, -6.711], [1.712, 2.472, -6.678], [-6.771, 4.804, -5.068], [-5.072, 5.987, -5.059], [-3.388, 4.768, -5.089], [-1.697, 5.961, -5.078], [0.013, 0.029, -5.072], [-8.446, 6.009, -5.05], [0.001, 4.763, -5.106], [-1.698, 1.188, -5.076], [-5.077, 7.18, -3.384], [-6.769, 3.59, -3.384], [-1.692, 7.18, -3.384], [-3.384, 3.59, -3.384], [-8.461, 7.18, -3.384], [-6.769, 8.376, -3.384], [-1.692, 2.393, -3.384], [0.0, 3.59, -3.384], [-6.769, 4.786, -1.692], [-5.077, 5.983, -1.692], [-3.384, 4.786, -1.692], [-1.692, 5.983, -1.692], [-10.154, 4.786, -1.692], [-8.461, 5.983, -1.692], [0.0, 4.786, -1.692], [-1.692, 1.197, -1.692], [-5.077, 7.18, 0.0], [-6.769, 3.59, 0.0], [-5.077, 2.393, 0.0], [-3.384, 3.59, 0.0], [1.692, 2.393, 0.0], [-6.769, 8.376, 0.0], [-1.692, 2.393, 0.0], [0.0, 3.59, 0.0], [-6.769, 4.786, 1.692], [-5.077, 5.983, 1.692], [-3.384, 4.786, 1.692], [-1.692, 5.983, 1.692], [0.0, 0.0, 1.692], [-8.461, 5.983, 1.692], [0.0, 4.786, 1.692], [-1.692, 1.197, 1.692], [-5.077, 7.18, 3.384], [-6.769, 3.59, 3.384], [-5.077, 2.393, 3.384], [-3.384, 3.59, 3.384], [-8.461, 7.18, 3.384], [-6.769, 8.376, 3.384], [-1.692, 2.393, 3.384], [0.0, 3.59, 3.384], [-6.782, 4.783, 5.105], [-5.1, 5.994, 5.106], [-3.395, 4.827, 5.054], [-1.695, 5.972, 5.06], [0.004, -0.002, 5.067], [-8.468, 5.994, 5.072], [0.006, 4.791, 5.08], [-1.668, 1.176, 5.027], [-3.356, 3.481, 6.592], [-1.624, 2.372, 6.673], [1.671, 2.432, 6.738], [-1.707, 7.164, 6.732], [-5.123, 7.206, 6.801], [-6.794, 8.414, 6.798], [0.003, 3.65, 6.814], [-6.784, 3.602, 6.85], [-1.611, 1.224, 8.407], [-8.553, 6.005, 8.432], [-1.448, 6.272, 8.571], [-6.787, 9.51, 8.567], [-6.891, 4.704, 8.599], [0.098, 4.833, 8.596], [-5.383, 6.29, 8.64], [-3.23, 4.046, 8.867], [1.678, 4.062, 10.436], [-5.48, 8.278, 10.457], [0.009, 1.61, 10.507], [-2.932, 2.191, 10.517], [-5.862, 2.933, 10.556], [-1.269, 4.631, 10.56], [-7.098, 5.848, 10.574], [-4.19, 5.352, 10.65], [-7.038, 7.663, 11.642], [0.143, 3.413, 11.656], [-8.728, 5.248, 11.676], [-1.54, 1.006, 11.682], [-4.054, 7.112, 11.715], [-1.119, 6.437, 11.736], [-5.744, 4.673, 11.743], [-2.81, 4.034, 11.782], [1.544, 2.258, 12.804], [3.237, 4.625, 12.814], [0.276, 5.2, 12.828], [-1.413, 2.808, 12.83], [-7.342, 4.075, 12.859], [-5.637, 6.487, 12.863], [-4.373, 3.434, 12.884], [-2.67, 5.846, 12.887], [-1.31, 4.602, 15.13], [-2.999, 2.201, 15.128], [-5.992, 2.854, 15.143], [-5.565, 8.262, 15.127], [1.645, 4.029, 15.116], [-4.298, 5.249, 15.14], [-7.257, 5.872, 15.124], [-0.04, 1.632, 15.115], [-2.684, 5.836, 17.41], [-4.375, 3.443, 17.409], [-7.34, 4.05, 17.412], [3.236, 4.642, 17.414], [0.277, 5.232, 17.414], [-5.647, 6.442, 17.412], [1.544, 2.248, 17.415], [-1.414, 2.838, 17.413], [-1.114, 6.441, 18.556], [-2.806, 4.047, 18.555], [-5.767, 4.65, 18.556], [-8.73, 5.247, 18.559], [-1.538, 1.054, 18.56], [-4.075, 7.044, 18.556], [-7.038, 7.64, 18.56], [0.154, 3.447, 18.56], [-1.237, 4.653, 19.707], [-2.929, 2.26, 19.707], [-5.889, 2.861, 19.705], [-5.466, 8.245, 19.708], [1.724, 4.054, 19.71], [-4.196, 5.254, 19.705], [-7.158, 5.852, 19.708], [0.032, 1.661, 19.71], [-2.601, 5.864, 21.992], [-4.294, 3.471, 21.992], [-7.253, 4.067, 21.992], [-6.831, 9.45, 21.993], [0.359, 5.265, 21.992], [-5.561, 6.46, 21.992], [-8.524, 7.057, 21.993], [-1.333, 2.871, 21.993], [-1.245, 4.653, 24.275], [-2.938, 2.26, 24.275], [-5.897, 2.86, 24.276], [-5.474, 8.244, 24.275], [1.716, 4.054, 24.273], [-4.205, 5.253, 24.276], [-7.166, 5.85, 24.275], [0.024, 1.66, 24.273], [-1.123, 6.441, 25.423], [-2.815, 4.048, 25.422], [-5.776, 4.649, 25.423], [-8.737, 5.245, 25.421], [-1.546, 1.054, 25.42], [-4.083, 7.043, 25.423], [-7.045, 7.638, 25.42], [0.146, 3.448, 25.42], [-2.694, 5.836, 26.572], [-4.385, 3.442, 26.572], [-7.347, 4.046, 26.572], [3.229, 4.638, 26.568], [0.268, 5.232, 26.571], [-5.655, 6.439, 26.571], [1.537, 2.244, 26.569], [-1.424, 2.839, 26.568], [-1.342, 4.609, 28.848], [-3.022, 2.221, 28.847], [-5.997, 2.847, 28.853], [-5.567, 8.25, 28.861], [1.642, 4.019, 28.854], [-4.311, 5.246, 28.85], [-7.253, 5.856, 28.863], [-0.056, 1.63, 28.861]]}, "structure_relaxed_in_r2scan": {"lattice_angstrom": [[3.384, 4.786, 0.0], [-10.154, 4.786, 0.0], [-3.447, 0.228, 43.814]], "species": ["Ti", "Ti", "Ti", "Ti", "Ti", "Ti", "Ti", "Ti", "C", "C", "C", "C", "C", "C", "C", "C", "Ti", "Ti", "Ti", "Ti", "Ti", "Ti", "Ti", "Ti", "B", "As", "B", "B", "As", "As", "As", "As", "As", "As", "As", "B", "B", "B", "B", "B", "As", "B", "As", "B", "As", "B", "As", "B", "As", "B", "As", "B", "As", "B", "As", "B", "As", "B", "As", "B", "As", "B", "As", "B", "As", "B", "As", "B", "As", "B", "As", "B", "As", "B", "As", "B", "As", "B", "As", "B", "As", "B", "As", "B", "As", "B", "As", "B", "As", "B", "As", "B", "As", "B", "As", "As", "B", "B", "B", "B", "As", "As", "As", "As", "As", "As", "B", "B", "B", "As", "As", "Ti", "Ti", "Ti", "Ti", "Ti", "Ti", "Ti", "Ti", "C", "C", "C", "C", "C", "C", "C", "C", "Ti", "Ti", "Ti", "Ti", "Ti", "Ti", "Ti", "Ti", "Al", "Al", "Al", "Al", "Al", "Al", "Al", "Al", "Ti", "Ti", "Ti", "Ti", "Ti", "Ti", "Ti", "Ti", "C", "C", "C", "C", "C", "C", "C", "C", "Ti", "Ti", "Ti", "Ti", "Ti", "Ti", "Ti", "Ti", "Al", "Al", "Al", "Al", "Al", "Al", "Al", "Al", "Ti", "Ti", "Ti", "Ti", "Ti", "Ti", "Ti", "Ti", "C", "C", "C", "C", "C", "C", "C", "C", "Ti", "Ti", "Ti", "Ti", "Ti", "Ti", "Ti", "Ti", "Al", "Al", "Al", "Al", "Al", "Al", "Al", "Al"], "cartesian_positions_angstrom": [[-9.814, 4.965, -12.745], [0.749, 5.584, -12.734], [-0.923, 3.196, -12.729], [-3.88, 3.85, -12.734], [-8.129, 7.358, -12.717], [-2.178, 6.253, -12.732], [-6.853, 4.411, -12.722], [-5.151, 6.825, -12.712], [-1.075, 1.392, -11.63], [-2.272, 4.466, -11.599], [-8.272, 5.57, -11.567], [-5.272, 5.036, -11.587], [-6.556, 7.972, -11.556], [0.628, 3.774, -11.529], [-4.005, 2.061, -11.556], [-3.585, 7.456, -11.547], [2.235, 4.382, -10.468], [-3.658, 5.653, -10.473], [-2.478, 2.74, -10.468], [-6.688, 6.157, -10.444], [0.45, 1.963, -10.45], [-0.693, 5.071, -10.405], [-5.438, 3.308, -10.384], [-5.016, 8.62, -10.358], [-10.009, 4.856, -8.574], [-1.55, 1.355, -8.549], [-6.764, 4.713, -8.524], [-3.449, 4.598, -8.515], [-1.883, 6.145, -8.519], [-5.1, 5.978, -8.379], [-8.345, 6.093, -8.354], [0.019, 3.653, -6.886], [-6.732, 8.447, -6.791], [-3.379, 3.541, -6.776], [-6.772, 3.612, -6.758], [-1.728, 7.182, -6.74], [-1.642, 2.391, -6.74], [-5.069, 7.209, -6.72], [1.725, 2.483, -6.686], [-6.775, 4.807, -5.065], [-5.074, 5.986, -5.059], [-3.384, 4.775, -5.084], [-1.689, 5.965, -5.074], [0.023, 0.032, -5.074], [-8.444, 6.018, -5.052], [0.01, 4.766, -5.103], [-1.688, 1.19, -5.073], [-5.077, 7.18, -3.384], [-6.769, 3.59, -3.384], [-1.692, 7.18, -3.384], [-3.384, 3.59, -3.384], [-8.461, 7.18, -3.384], [-6.769, 8.376, -3.384], [-1.692, 2.393, -3.384], [0.0, 3.59, -3.384], [-6.769, 4.786, -1.692], [-5.077, 5.983, -1.692], [-3.384, 4.786, -1.692], [-1.692, 5.983, -1.692], [-10.154, 4.786, -1.692], [-8.461, 5.983, -1.692], [0.0, 4.786, -1.692], [-1.692, 1.197, -1.692], [-5.077, 7.18, 0.0], [-6.769, 3.59, 0.0], [-5.077, 2.393, 0.0], [-3.384, 3.59, 0.0], [1.692, 2.393, 0.0], [-6.769, 8.376, 0.0], [-1.692, 2.393, 0.0], [0.0, 3.59, 0.0], [-6.769, 4.786, 1.692], [-5.077, 5.983, 1.692], [-3.384, 4.786, 1.692], [-1.692, 5.983, 1.692], [0.0, 0.0, 1.692], [-8.461, 5.983, 1.692], [0.0, 4.786, 1.692], [-1.692, 1.197, 1.692], [-5.077, 7.18, 3.384], [-6.769, 3.59, 3.384], [-5.077, 2.393, 3.384], [-3.384, 3.59, 3.384], [-8.461, 7.18, 3.384], [-6.769, 8.376, 3.384], [-1.692, 2.393, 3.384], [0.0, 3.59, 3.384], [-6.777, 4.785, 5.102], [-5.096, 5.999, 5.107], [-3.402, 4.814, 5.055], [-1.702, 5.96, 5.056], [0.005, -0.002, 5.072], [-8.464, 5.995, 5.075], [0.009, 4.789, 5.079], [-1.664, 1.181, 5.034], [-3.366, 3.465, 6.607], [-1.628, 2.376, 6.682], [1.685, 2.423, 6.75], [-1.722, 7.148, 6.721], [-5.114, 7.219, 6.798], [-6.791, 8.418, 6.797], [0.008, 3.647, 6.806], [-6.779, 3.606, 6.836], [-1.627, 1.248, 8.426], [-8.524, 6.004, 8.434], [-1.511, 6.223, 8.577], [-6.782, 9.516, 8.588], [-6.851, 4.687, 8.612], [0.096, 4.807, 8.587], [-5.341, 6.319, 8.652], [-3.313, 3.987, 8.901], [1.682, 4.053, 10.459], [-5.477, 8.29, 10.483], [0.028, 1.582, 10.523], [-2.913, 2.194, 10.571], [-5.86, 2.974, 10.566], [-1.237, 4.596, 10.575], [-7.1, 5.861, 10.58], [-4.156, 5.371, 10.665], [-7.022, 7.67, 11.648], [0.157, 3.402, 11.656], [-8.715, 5.257, 11.685], [-1.526, 0.994, 11.697], [-4.035, 7.142, 11.725], [-1.11, 6.424, 11.73], [-5.722, 4.697, 11.759], [-2.781, 4.022, 11.782], [1.56, 2.262, 12.814], [3.256, 4.628, 12.827], [0.289, 5.188, 12.85], [-1.388, 2.79, 12.859], [-7.327, 4.103, 12.87], [-5.618, 6.509, 12.868], [-4.354, 3.423, 12.887], [-2.644, 5.824, 12.896], [-1.378, 4.577, 15.125], [-3.071, 2.183, 15.121], [-6.06, 2.828, 15.131], [-5.615, 8.25, 15.127], [1.578, 4.006, 15.113], [-4.366, 5.219, 15.131], [-7.308, 5.866, 15.122], [-0.101, 1.608, 15.115], [-2.673, 5.832, 17.396], [-4.365, 3.44, 17.396], [-7.325, 4.048, 17.399], [3.248, 4.637, 17.405], [0.286, 5.229, 17.401], [-5.633, 6.441, 17.4], [1.555, 2.245, 17.406], [-1.405, 2.835, 17.4], [-1.108, 6.441, 18.548], [-2.801, 4.047, 18.548], [-5.759, 4.651, 18.548], [-8.723, 5.247, 18.552], [-1.533, 1.054, 18.552], [-4.067, 7.045, 18.548], [-7.031, 7.64, 18.553], [0.158, 3.447, 18.552], [-1.237, 4.656, 19.701], [-2.93, 2.262, 19.701], [-5.887, 2.863, 19.7], [-5.464, 8.248, 19.702], [1.724, 4.057, 19.705], [-4.195, 5.258, 19.7], [-7.157, 5.855, 19.702], [0.032, 1.663, 19.705], [-2.519, 5.88, 21.977], [-4.212, 3.486, 21.976], [-7.171, 4.082, 21.977], [-6.75, 9.464, 21.977], [0.44, 5.28, 21.977], [-5.479, 6.476, 21.977], [-8.444, 7.071, 21.977], [-1.252, 2.886, 21.977], [-1.239, 4.656, 24.252], [-2.932, 2.262, 24.252], [-5.89, 2.863, 24.253], [-5.466, 8.248, 24.252], [1.723, 4.058, 24.25], [-4.198, 5.256, 24.253], [-7.159, 5.855, 24.251], [0.031, 1.664, 24.249], [-1.112, 6.44, 25.406], [-2.805, 4.047, 25.404], [-5.763, 4.65, 25.404], [-8.726, 5.247, 25.401], [-1.536, 1.055, 25.401], [-4.07, 7.043, 25.404], [-7.033, 7.64, 25.401], [0.156, 3.448, 25.401], [-2.678, 5.832, 26.555], [-4.37, 3.44, 26.555], [-7.329, 4.045, 26.554], [3.245, 4.638, 26.549], [0.284, 5.231, 26.552], [-5.636, 6.438, 26.553], [1.553, 2.244, 26.549], [-1.409, 2.839, 26.55], [-1.397, 4.59, 28.83], [-3.081, 2.205, 28.826], [-6.058, 2.816, 28.828], [-5.616, 8.238, 28.825], [1.576, 4.012, 28.822], [-4.368, 5.21, 28.828], [-7.305, 5.841, 28.826], [-0.119, 1.626, 28.829]]}}], "notes_on_the_results": {"notes": ["in cell 1 the two interfaces together are rich in the semiconductor's anions, as the search could choose among a face's endings and add atoms; a real contact with fewer to draw on could have another barrier", "at hole barriers under 0.23 eV the Fermi level is inside r²SCAN's own valence band, whose holes may hold the barrier up", "a negative interface energy may mean that the two crystals gain by reacting, or may come from where a free chemical potential was put in its range. The barrier is that of the arrangements found, and another search could give a different one", "the search could add or remove atoms at the chemical potentials given, as if from a reservoir, and the interface energy includes what that gained; had the two crystals been their only source, with pure elements left over, the same cells would give 1.04 J/m², or less if those elements reacted in turn"]}, "run_times": ["structure search with the learned potential PET-MAD (207 atoms): 1,099 s on 16 vCPUs (AMD EPYC).", "r²SCAN relaxation in our DFT code (207 atoms): 246 s on 16 vCPUs (AMD EPYC).", "r²SCAN single point in our DFT code (207 atoms): 1,655 s on 16 vCPUs (AMD EPYC)."]}